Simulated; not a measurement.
{"formula": "BiAlO4", "space_group": "Cmmm", "property": "surface energy and band edges", "of": {"face": "(3 3 1)", "termination": "O, with BiAlO2 at 0.19 Å beneath it as cut"}, "method": {"name": "r²SCAN on a slab, with HSE06 for the band edges that are marked so", "program": "dft", "known_error": "In our tests on ten faces, ionisation energies were on average 0.4 eV off in HSE06 and 0.8 in r²SCAN, and up to 1.1 and 1.7 too low (MgO), and seven faces' affinities 0.3 and 0.4 eV off on average, and up to 0.9 and 1.2; the surface energy is untested."}, "notes": ["The band edges given are the crystal's own.", "The surface stress is rough: in our test on one face of a metal, it went from 0.8 to 1.9 N/m with the mesh and the thickness.", "The cut breaks 8.2 Al–O (1.89 to 1.96 Å) and 8.2 Bi–O (2.06 to 2.10 Å) bonds per nm², for the two new faces together.", "The slab is bare and stoichiometric. A learned potential (PET-OMat) chose its cut and starting positions, from which r²SCAN relaxed it, with its middle held. A reconstruction may have been missed."], "caution": "Some of these results are doubtful; see the notes after them.", "structure": {"cell": {"a": 6.465, "b": 6.555, "c": 3.16}, "sites": [["Bi", "2a", 0, 0, 0], ["Al", "2c", 0.5, 0, 0.5], ["O", "4g", 0.3194, 0, 0], ["O", "4j", 0, 0.2118, 0.5]], "relaxed_in": "r²SCAN", "starting_structure": "a calculated one from the Alexandria database", "slab": {"atoms": 72, "thickness_A": 16.6, "surface_cell": {"a": 4.6, "b": 10.54, "gamma": 89.7}}}, "values": {"surface_energy_J_per_m2": 0.96, "ionisation_energy_eV": 7.43, "electron_affinity_eV": 7.0, "ionisation_energy_hse06_eV": 8.66, "electron_affinity_hse06_eV": 7.2, "work_function_eV": 6.33, "gap_at_face_eV": 0.0, "tensile_surface_stress_averaged_over_directions_N_per_m": 0.2, "outer_atoms_move_out_from_slab_middle_A": {"O": 0.19}}, "ground_state": {"method": "r²SCAN", "program": "dft", "energy_above_hull_meV_per_atom": 104, "magnetic_order": "none"}, "notes_on_the_results": {"notes": ["Relaxing forms new O–O bonds of 1.45 Å.", "It moves O atoms by up to 2.0 Å, so the values are of a face that has rearranged, and may no longer end as it was cut.", "The face has states of its own at the Fermi level. Moments or a larger reconstruction could open a gap and lower the energy.", "In the slab's middle the Fermi level lies 0.7 eV above the crystal's gap. In a thick crystal, charge would pass between the face and the inside and bend the bands, so the ionisation energy and the affinity may be too high by about as much.", "HSE06 was run on a mesh that is coarse for a slab with no gap, so its band edges are less sure.", "The surface stress isn't converged with thickness: a thinner slab gives 0.4 N/m.", "The values leave out spin–orbit coupling, which takes the crystal's gap from 0.44 to 0.49 eV, and can move both band edges.", "The remaining notes are on the crystal's structure and ground state.", "In r²SCAN, a gap as narrow as this crystal's is often half the real one, or less."]}, "run_times": {"this_property": ["The learned potential PET-OMat, first guess at the structure, which DFT may not use (6 atoms): 11 s on 4 vCPUs (AMD EPYC).", "The learned potential PET-OMat, screening and relaxations of candidate slabs, 3 runs (at most 128 atoms): from 49 s (1 face) to 5.6 min (13 faces) on 16 vCPUs (AMD EPYC), summing to 8.0 min.", "r²SCAN relaxation in a fixed cell, 8 runs (cell with vacuum): from 24 s (48 atoms, 15 k-points, 8 steps) to 2.7 min (84 atoms, 32 k-points, 7 steps) on 16 vCPUs, summing to 9.9 min.", "r²SCAN single point, 9 runs: from 18 s (12 atoms, 1,512 k-points) to 3.4 min (72 atoms, 72 k-points, cell with vacuum) on 16 vCPUs (Intel Xeon), summing to 13 min.", "r²SCAN single point, 3 runs: from 12 s (6 atoms, 495 k-points) to 45 s (30 atoms, 45 k-points, cell with vacuum) on 4 vCPUs (Intel Xeon), summing to 87 s.", "HSE06 single point with band energies (6 atoms, 216 k-points, bands at 2 k-points): 10 s on 16 vCPUs (AMD EPYC).", "r²SCAN single point with band energies, 2 runs (6 atoms, bands at 1 k-point): 6 s (216 k-points) and 8 s (441 k-points) on 4 vCPUs (Intel Xeon).", "r²SCAN single point with band energies, 2 runs (cell with vacuum): 22 s (42 atoms, 45 k-points, bands at 28 k-points) and 3.0 min (72 atoms, 72 k-points, bands at 22 k-points) on 16 vCPUs.", "HSE06 single point, 3 runs (cell with vacuum): from 84 s (30 atoms, 18 k-points) to 6.4 min (60 atoms, 15 k-points) on 16 vCPUs (Intel Xeon), summing to 13 min.", "Together these used 13 vCPU-hours.", "These runs were for 3 cuts of its faces together."]}}